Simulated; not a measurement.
{"formula": "CrN", "space_group": "P-6m2", "property": "electric field gradients and quadrupole couplings", "method": {"name": "r²SCAN", "program": "dft", "known_error": "In our tests on 74 crystals, none a known magnet or with a U, 83 quadrupole couplings lay typically 10% from the measured ones, but small ones can be far off, and in four salts with nearly degenerate d orbitals Fe's Mössbauer splittings were mostly 1.6 to 3 times too large."}, "notes": ["The gradients are for atoms at rest. Vzz is the tensor's principal value of largest size. A coupling is the size of eQVzz/h, for the isotope's tabulated quadrupole moment Q (Stone, IAEA, INDC(NDS)-0833, 2021).", "The gradients are those of the magnetic state, whose order, uneven filling of the orbitals or slight distortion can give a site a gradient or an asymmetry that the structure's symmetry forbids. Where it makes a site's atoms differ, the largest is given. An NQR line leaves out the hyperfine field of that order, which would split it.", "The remaining notes are on the crystal's structure and ground state.", "r²SCAN can give a metal moments that are too large, or that the real one lacks, and can choose the wrong order."], "caution": "Some of these results are doubtful; see the notes after them.", "structure": {"cell": {"a": 2.745, "c": 2.6}, "sites": [["Cr", "1a", 0, 0, 0], ["N", "1d", "1/3", "2/3", 0.5]], "relaxed_in": "r²SCAN", "starting_structure": "a calculated one from the Alexandria database"}, "values": {"sites": {"Cr": {"Vzz_1e21_V_per_m2": 1.93, "asymmetry": 0.84, "isotope": "53Cr", "quadrupole_coupling_size_MHz": 7.01, "highest_NQR_line_MHz": 3.9}, "N": {"Vzz_1e21_V_per_m2": 0.17, "asymmetry": 0.91, "Vzz_axis": "at right angles to c", "isotope": "14N", "quadrupole_coupling_size_MHz": 0.084, "highest_NQR_line_MHz": 0.082}}}, "ground_state": {"method": "r²SCAN", "program": "dft", "energy_above_hull_meV_per_atom": 333, "magnetic_order": "antiferromagnetic"}, "notes_on_the_results": {"notes": ["By Löwdin's projections, N's p orbital along the axis of Vzz holds 1.39 electrons, and the two across it 1.40 each on average. These counts move charge from anions to cations, so they compare only between sites with like neighbours, and to about 0.03 electron. In our tests an imbalance of under 0.2 electron followed the gradient poorly.", "At Cr, a coarser mesh of k-points may change the gradient by up to a quarter, or by 0.04 × 10²¹ V/m² where it is small.", "Where the asymmetry is near 1, Vzz's sign and axis say little.", "The remaining notes are on the crystal's structure and ground state.", "The crystal lies 333 meV per atom above another structure of this formula, a measured one (COD 9016422) in space group Fm-3m.", "In its magnetic order, a distortion strains the crystal by up to 0.8% and shifts atoms by up to 0.05 Å, which is averaged out in the structure that is given."]}, "run_times": {"this_property": ["r²SCAN single point with electric field gradients, 2 runs (8 atoms, spin-polarised): 26 s (2,592 k-points) and 51 s (5,632 k-points) on 16 vCPUs (AMD EPYC).", "r²SCAN single point (8 atoms, 1,372 k-points, spin-polarised): 23 s on 16 vCPUs (AMD EPYC).", "Together these used 27 vCPU-minutes."]}}